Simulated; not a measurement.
{"formula": "LiBaAuS2", "space_group": "P2/c", "property": "electric field gradients and quadrupole couplings", "method": {"name": "r²SCAN+rVV10", "program": "dft", "known_error": "These runs use's own PAW data, which differ from the ground state's."}, "notes": ["The gradients are for atoms at rest. Vzz is the tensor's principal value of largest size. A coupling is the size of eQVzz/h, for the isotope's tabulated quadrupole moment Q (Stone, IAEA, INDC(NDS)-0833, 2021).", "Spin–orbit coupling is left out, which can move the gradients at and beside Au. In our tests it moved some heavy elements' by next to nothing, and Bi's in Bi₂Se₃ by over half.", "The remaining notes are on the crystal's structure and ground state.", "The gap in r²SCAN+rVV10 is typically 20 to 30% too narrow, by our tests."], "values": {"sites": {"Li": {"Vzz_1e21_V_per_m2": 0.097, "asymmetry": 0.17, "isotope": "7Li", "quadrupole_coupling_size_MHz": 0.094, "highest_NQR_line_MHz": 0.047}, "Ba": {"Vzz_1e21_V_per_m2": 5.91, "asymmetry": 0.02, "isotope": "137Ba", "quadrupole_coupling_size_MHz": 33.7, "highest_NQR_line_MHz": 16.9}, "Au": {"Vzz_1e21_V_per_m2": -56.4, "asymmetry": 0.16, "Vzz_axis": "towards a neighbouring S", "isotope": "197Au", "quadrupole_coupling_size_MHz": 746, "highest_NQR_line_MHz": 374}, "S": {"Vzz_1e21_V_per_m2": 9.77, "asymmetry": 0.01, "isotope": "33S", "quadrupole_coupling_size_MHz": 16.4, "highest_NQR_line_MHz": 8.2}}}, "structure": {"cell": {"a": 6.864, "b": 4.965, "c": 7.292, "beta": 103.26}, "sites": [["Li", "2e", 0, 0.4773, 0.25], ["Ba", "2f", 0.5, 0.8039, 0.25], ["Au", "2a", 0, 0, 0], ["S", "4g", 0.2503, 0.3177, 0.0478]], "relaxed_in": "r²SCAN+rVV10", "starting_structure": "a calculated one from the Alexandria database"}, "ground_state": {"method": "r²SCAN+rVV10", "program": "dft", "energy_above_hull_meV_per_atom": 35, "magnetic_order": "none"}, "notes_on_the_results": {"notes": ["By Löwdin's projections in the DFT code, Au's d orbitals hold 9.66 electrons, and dxy + dx²−y² − (dxz + dyz)/2 − dz² is +0.25, with z along the axis of Vzz. These counts move charge from anions to cations, so they compare only between sites with like neighbours, and to about 0.03 electron. A positive imbalance makes Vzz more positive, but uneven p orbitals, which aren't counted, often outweigh it.", "The gradient at Au is less sure than the known error says. Those of linear gold(I) were 11 to 38% too small, and those of square-planar gold(III) up to 1.9 mm/s off, most of all where the measured one is near zero."]}, "run_times": {"this_property": ["r²SCAN+rVV10 single point with electric field gradients (10 atoms, 150 k-points): 39 s on 4 vCPUs (Intel Xeon).", "r²SCAN+rVV10 single point (10 atoms, 150 k-points): 46 s on 4 vCPUs (Intel Xeon).", "Together these used 5.7 vCPU-minutes."]}}